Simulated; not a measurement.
{"material": "amorphous Hf₀.₆Tb₀.₄O₁.₈ on monolayer WSe₂", "family": "amorphous insulators on monolayer channels", "design": {"channel": "WSe2", "host": "Hf", "guest": "Tb", "share": 0.4, "nitrogen": 0}, "what": "one periodic stack of amorphous Hf₀.₆Tb₀.₄O₁.₈ and monolayer WSe₂, with two interfaces", "formula": "Hf24Tb16W12H8O76Se24", "method": "A stack is periodic, with one perfect trigonal prismatic sheet of 12 formula units between the two faces of a film of the insulator. The film was melted and quenched alone by the learned potential PET-MAD, with every mass set to 25 u, and four hydrogens on each face, which extra anions balance (two H₂O in an oxide). Restraints kept it within 21 Å, the anions apart, and each hydrogen on an anion near its face. That potential, with D3's dispersion, laid the sheet on the film and set the stack's height. Then r²SCAN+rVV10 relaxed its atoms for up to about eight steps at Γ, and r²SCAN at one other k-point lined up the sheet and the film's middle by the potentials at their atoms. The insulator's edges are medians over 6 cells of the glass alone, which PET-MAD quenched and r²SCAN relaxed. They are from PBE0 with 1/ε∞ of exact exchange, in one snapshot of PET-MAD's zero-point and 300 K vibrations. The sheet is cut from the 2H crystal, as r²SCAN+rVV10 relaxes that. Its edges are the free sheet's in HSE06, each moved as spin–orbit coupling moves r²SCAN's. The code is our DFT code, but for the crystal, the spin–orbit shifts and the glass's ε∞, which are VASP's.", "check_against_measurements": {"summary": "This method failed its check, against 20 barriers for holes by photoemission on MoS₂ and WS₂ of one or more layers. A change of insulator was 1.31 eV off (root mean square), where 0.5 was allowed and predicting no change gives 1.28. The values were 1.0 eV off, and the worst, one each of TiO₂ and ZnO, 2.5 eV. Three changes of channel on silica were 0.95 eV off, against 0.57. Six conduction edges by internal photoemission were from 0.4 eV too low to 1.4 eV too high. These figures are from before hydrogen was tethered to the anions in the melt. The channel's gap, which the barrier for electrons subtracts, is unchecked, as are the density, the permittivity and the bonds.", "properties": {}}, "known_limit": "Where our DFT code holds a lanthanide's 4f shell in the core, it uses pslibrary's PAW files with an added f projector. That projector was set by agreement with VASP, so a repeat in VASP isn't wholly independent.", "caveats": ["The barriers rest on the dipoles of the film's faces, which the potential and the assumed amount of hydrogen set, and the standard errors leave that out. The potential feels no long-range field, and nothing keeps a film unpolarised. So a stack's barriers are for the film's middle, between faces whose own can differ by 2 eV. An insulator that is grown on a sheet may meet it quite differently, and its screening of the sheet's gap isn't included.", "A stack has a gap if r²SCAN gives it over 0.3 eV at its one k-point. The others are averaged in, and the mean is unsound if they are the majority.", "The learned potential treated Tb as Y. DFT has Tb with its 4f shell in the core, so the edges leave out any 4f levels.", "By our own rule, a cell is partly crystallised if its cations' strongest Bragg peak is over half a perfect crystal's. Glassy ones have 0.15 to 0.4 of it, and some lie between.", "The hybrid's gaps of these glasses can miss those of real films by about 2 eV either way. Silica's is 9.9 eV against a measured 8.9 (Afanas'ev and Stesmans, 2000).", "The quick quench leaves defects in some films, such as molecules of water, or silicon with under four anions."], "this_stack": {"electron_barrier_ev": 1.767, "hole_barrier_ev": 2.485, "r2scan_gap_at_one_k_point_ev": 2.241}, "mean_of_all_stacks": {"electron_barrier_ev": 2.242, "hole_barrier_ev": 2.011, "percent_with_a_gap": 100.0}, "partly_crystallised": false, "strongest_bragg_peak_of_the_cations": 0.236, "closest_pair_across_without_hydrogen": {"atoms": "Se–O", "angstrom": 2.96}, "hydrogens_on_no_anion": 0, "oxygens_with_two_or_more_hydrogens": 1, "quench_ps": 15.0, "structure_from_learned_potential": {"lattice_angstrom": [[11.424, 0.0, 0.0], [-5.712, 9.894, 0.0], [0.0, 0.0, 21.879]], "sites_fractional": [["W", 0.1474, 0.6393, 0.0682], ["Se", 0.8173, 0.3079, 0.994], ["Se", 0.8154, 0.3081, 0.1459], ["W", 0.3156, 0.9751, 0.069], ["Se", 0.9814, 0.6417, 0.9929], ["Se", 0.9829, 0.6394, 0.1459], ["W", 0.1487, 0.138, 0.0719], ["Se", 0.8157, 0.8074, 0.9945], ["Se", 0.8137, 0.8055, 0.147], ["W", 0.3161, 0.4757, 0.0685], ["Se", 0.9826, 0.138, 0.9978], ["Se", 0.9818, 0.1407, 0.1473], ["W", 0.4844, 0.8077, 0.0682], ["Se", 0.148, 0.4725, 0.9928], ["Se", 0.1514, 0.4764, 0.1451], ["W", 0.4838, 0.3074, 0.0686], ["Se", 0.1458, 0.9718, 0.9951], ["Se", 0.1499, 0.9723, 0.1473], ["W", 0.6487, 0.6405, 0.0697], ["Se", 0.3135, 0.3046, 0.9941], ["Se", 0.317, 0.3094, 0.1442], ["W", 0.8137, 0.9718, 0.0712], ["Se", 0.4834, 0.6403, 0.9923], ["Se", 0.4816, 0.6412, 0.1451], ["W", 0.6497, 0.1412, 0.0691], ["Se", 0.3164, 0.8079, 0.9935], ["Se", 0.3155, 0.8066, 0.1422], ["W", 0.816, 0.4746, 0.0693], ["Se", 0.483, 0.1409, 0.9926], ["Se", 0.4825, 0.141, 0.145], ["W", 0.9807, 0.806, 0.071], ["Se", 0.6498, 0.4749, 0.9929], ["Se", 0.6489, 0.4739, 0.1452], ["W", 0.9831, 0.3087, 0.0709], ["Se", 0.6516, 0.9753, 0.9924], ["Se", 0.6469, 0.974, 0.1457], ["Hf", 0.0584, 0.1479, 0.5855], ["Hf", 0.7735, 0.1171, 0.385], ["O", 0.1173, 0.9647, 0.3437], ["O", 0.8578, 0.0565, 0.6284], ["O", 0.7972, 0.2128, 0.467], ["O", 0.6818, 0.4558, 0.3628], ["O", 0.4965, 0.2467, 0.7058], ["O", 0.8021, 0.5491, 0.7517], ["O", 0.4786, 0.8335, 0.7552], ["O", 0.807, 0.468, 0.4906], ["O", 0.0398, 0.0167, 0.7847], ["Hf", 0.2822, 0.1466, 0.6914], ["O", 0.7565, 0.5505, 0.6251], ["O", 0.2957, 0.0137, 0.7495], ["Hf", 0.1474, 0.9339, 0.567], ["O", 0.4801, 0.7554, 0.3732], ["O", 0.3262, 0.4873, 0.3443], ["O", 0.1079, 0.729, 0.7399], ["Tb", 0.156, 0.1837, 0.8519], ["O", 0.0094, 0.7365, 0.5949], ["O", 0.4349, 0.7611, 0.4977], ["Hf", 0.8237, 0.7443, 0.597], ["Hf", 0.3028, 0.7001, 0.5757], ["O", 0.2938, 0.8162, 0.4002], ["O", 0.2546, 0.0674, 0.8696], ["Tb", 0.4313, 0.9621, 0.4829], ["O", 0.881, 0.9432, 0.3018], ["Hf", 0.4634, 0.9086, 0.3356], ["O", 0.9107, 0.3915, 0.7176], ["O", 0.7586, 0.9445, 0.4342], ["Tb", 0.6546, 0.0062, 0.7855], ["O", 0.1396, 0.498, 0.817], ["O", 0.8553, 0.7876, 0.3895], ["O", 0.3447, 0.49, 0.4667], ["Tb", 0.2625, 0.6848, 0.7688], ["O", 0.1635, 0.5724, 0.6395], ["Tb", 0.5019, 0.0576, 0.644], ["Hf", 0.2708, 0.1582, 0.3363], ["O", 0.8903, 0.759, 0.8379], ["Tb", 0.6952, 0.3351, 0.7694], ["Tb", 0.7453, 0.9882, 0.5356], ["O", 0.185, 0.1803, 0.4129], ["O", 0.9551, 0.9254, 0.5546], ["O", 0.5986, 0.0558, 0.5513], ["O", 0.5763, 0.5526, 0.7056], ["O", 0.0721, 0.6863, 0.3002], ["O", 0.0907, 0.0392, 0.6549], ["Hf", 0.9702, 0.337, 0.8], ["Tb", 0.0269, 0.3406, 0.4831], ["O", 0.2475, 0.8003, 0.8481], ["O", 0.9779, 0.2112, 0.8675], ["O", 0.6652, 0.9656, 0.3184], ["O", 0.9744, 0.2084, 0.3852], ["O", 0.4429, 0.3266, 0.2782], ["Hf", 0.7714, 0.6023, 0.4278], ["Tb", 0.9399, 0.4786, 0.3283], ["Hf", 0.2405, 0.4397, 0.6462], ["O", 0.958, 0.1287, 0.5082], ["Hf", 0.7464, 0.6851, 0.766], ["O", 0.5672, 0.0471, 0.4062], ["Hf", 0.7069, 0.2828, 0.5268], ["O", 0.0241, 0.3838, 0.2751], ["O", 0.5875, 0.6263, 0.8201], ["O", 0.8766, 0.3107, 0.5793], ["O", 0.0931, 0.8632, 0.4706], ["Tb", 0.5387, 0.6293, 0.5169], ["O", 0.2911, 0.2453, 0.7725], ["Hf", 0.3066, 0.6138, 0.4204], ["O", 0.2975, 0.4138, 0.8538], ["Hf", 0.5582, 0.4082, 0.6345], ["O", 0.9624, 0.6259, 0.4087], ["O", 0.5976, 0.6186, 0.4135], ["O", 0.7613, 0.6745, 0.5107], ["O", 0.5619, 0.1192, 0.8195], ["Hf", 0.1142, 0.7996, 0.3719], ["O", 0.1683, 0.3422, 0.5582], ["O", 0.338, 0.82, 0.2692], ["Tb", 0.5323, 0.7354, 0.6811], ["O", 0.6101, 0.2731, 0.6039], ["O", 0.4151, 0.0877, 0.3353], ["O", 0.1621, 0.5768, 0.5033], ["Hf", 0.9234, 0.9971, 0.715], ["O", 0.1957, 0.1188, 0.534], ["Hf", 0.8661, 0.2321, 0.6626], ["O", 0.8756, 0.7961, 0.6902], ["Tb", 0.0189, 0.6445, 0.5066], ["O", 0.0655, 0.2675, 0.6675], ["O", 0.622, 0.6607, 0.2928], ["O", 0.1663, 0.2111, 0.2835], ["O", 0.532, 0.3559, 0.8198], ["Hf", 0.5063, 0.4921, 0.3364], ["Hf", 0.5709, 0.2395, 0.3815], ["Hf", 0.4397, 0.4595, 0.7851], ["O", 0.5097, 0.4346, 0.5497], ["O", 0.2559, 0.8414, 0.5438], ["Hf", 0.6886, 0.8049, 0.3561], ["O", 0.7303, 0.8656, 0.7449], ["O", 0.8857, 0.1441, 0.7535], ["O", 0.6693, 0.7883, 0.5919], ["O", 0.3409, 0.3279, 0.649], ["Tb", 0.9986, 0.9926, 0.4424], ["O", 0.3401, 0.54, 0.7262], ["O", 0.8276, 0.3415, 0.8395], ["O", 0.1088, 0.4789, 0.3928], ["Tb", 0.1149, 0.8692, 0.8086], ["Hf", 0.126, 0.3379, 0.3287], ["Hf", 0.4096, 0.1509, 0.8134], ["O", 0.5273, 0.2103, 0.4735], ["O", 0.7498, 0.2663, 0.3456], ["O", 0.4346, 0.8384, 0.6333], ["Tb", 0.957, 0.5963, 0.6796], ["O", 0.3128, 0.0453, 0.6205], ["O", 0.4327, 0.3101, 0.3906], ["Tb", 0.3473, 0.2982, 0.4847], ["O", 0.3996, 0.594, 0.5999], ["O", 0.6793, 0.1346, 0.7026], ["H", 0.9671, 0.9438, 0.308], ["H", 0.4276, 0.3282, 0.2349], ["H", 0.2393, 0.7621, 0.2688], ["H", 0.8951, 0.0089, 0.2707], ["H", 0.8595, 0.6906, 0.8693], ["H", 0.24, 0.4565, 0.8472], ["H", 0.9523, 0.2295, 0.9068], ["H", 0.2873, 0.8153, 0.8882]]}, "structure_after_r2scan": {"lattice_angstrom": [[11.424, 0.0, 0.0], [-5.712, 9.894, 0.0], [0.0, 0.0, 21.879]], "sites_fractional": [["W", 0.1307, 0.5687, 0.0687], ["Se", 0.7984, 0.2364, 0.9926], ["Se", 0.7989, 0.2368, 0.145], ["W", 0.2986, 0.9034, 0.069], ["Se", 0.9651, 0.5707, 0.9921], ["Se", 0.9647, 0.5686, 0.1457], ["W", 0.1314, 0.0679, 0.0693], ["Se", 0.7985, 0.7362, 0.9934], ["Se", 0.7978, 0.7359, 0.1459], ["W", 0.299, 0.4057, 0.0684], ["Se", 0.9656, 0.0678, 0.9933], ["Se", 0.9654, 0.0701, 0.1456], ["W", 0.4661, 0.7363, 0.0689], ["Se", 0.1324, 0.4044, 0.9922], ["Se", 0.1328, 0.4037, 0.1453], ["W", 0.4668, 0.2368, 0.0676], ["Se", 0.1308, 0.9013, 0.9929], ["Se", 0.1326, 0.9027, 0.1463], ["W", 0.6312, 0.569, 0.0689], ["Se", 0.2973, 0.2378, 0.9929], ["Se", 0.2996, 0.2373, 0.1434], ["W", 0.7979, 0.9028, 0.0695], ["Se", 0.4662, 0.5708, 0.9919], ["Se", 0.4652, 0.5699, 0.1457], ["W", 0.6314, 0.0695, 0.0687], ["Se", 0.2989, 0.7358, 0.9929], ["Se", 0.2977, 0.7346, 0.1444], ["W", 0.7988, 0.4038, 0.0684], ["Se", 0.465, 0.0689, 0.9917], ["Se", 0.4654, 0.0709, 0.145], ["W", 0.9653, 0.7361, 0.0697], ["Se", 0.633, 0.4044, 0.9914], ["Se", 0.6321, 0.4025, 0.1448], ["W", 0.9665, 0.2371, 0.069], ["Se", 0.6322, 0.9032, 0.9923], ["Se", 0.6312, 0.9034, 0.1457], ["Hf", 0.0631, 0.1676, 0.5838], ["Hf", 0.7744, 0.137, 0.386], ["O", 0.1205, 0.9914, 0.3473], ["O", 0.863, 0.0758, 0.6287], ["O", 0.7952, 0.2231, 0.4703], ["O", 0.6857, 0.477, 0.3625], ["O", 0.4975, 0.2596, 0.7076], ["O", 0.8095, 0.5671, 0.7511], ["O", 0.4866, 0.8553, 0.7556], ["O", 0.8154, 0.4844, 0.4888], ["O", 0.0514, 0.038, 0.7807], ["Hf", 0.2836, 0.1636, 0.6911], ["O", 0.7617, 0.5696, 0.6251], ["O", 0.2984, 0.0284, 0.7471], ["Hf", 0.1514, 0.9542, 0.5673], ["O", 0.484, 0.7764, 0.3716], ["O", 0.3295, 0.5106, 0.3439], ["O", 0.1143, 0.744, 0.7409], ["Tb", 0.1608, 0.1988, 0.8524], ["O", 0.0138, 0.7572, 0.595], ["O", 0.4448, 0.7885, 0.4981], ["Hf", 0.8293, 0.763, 0.5967], ["Hf", 0.3103, 0.7197, 0.5751], ["O", 0.2972, 0.8353, 0.3995], ["O", 0.2591, 0.0807, 0.8683], ["Tb", 0.4335, 0.9856, 0.4848], ["O", 0.8872, 0.9661, 0.303], ["Hf", 0.4677, 0.9304, 0.3355], ["O", 0.921, 0.4099, 0.72], ["O", 0.7633, 0.9635, 0.4339], ["Tb", 0.665, 0.0265, 0.7871], ["O", 0.1452, 0.5122, 0.8201], ["O", 0.862, 0.8078, 0.3891], ["O", 0.3544, 0.5178, 0.4657], ["Tb", 0.2695, 0.7015, 0.7709], ["O", 0.1676, 0.5888, 0.6372], ["Tb", 0.5045, 0.0748, 0.648], ["Hf", 0.2739, 0.185, 0.3382], ["O", 0.893, 0.7808, 0.8371], ["Tb", 0.702, 0.3514, 0.7694], ["Tb", 0.7472, 0.008, 0.5353], ["O", 0.1862, 0.2125, 0.4127], ["O", 0.9575, 0.9441, 0.5534], ["O", 0.6003, 0.0767, 0.5539], ["O", 0.5809, 0.5673, 0.7064], ["O", 0.073, 0.7131, 0.2987], ["O", 0.0951, 0.0555, 0.652], ["Hf", 0.9761, 0.3513, 0.8026], ["Tb", 0.0291, 0.3612, 0.4819], ["O", 0.2559, 0.8192, 0.8498], ["O", 0.9778, 0.218, 0.8697], ["O", 0.67, 0.9882, 0.3186], ["O", 0.9749, 0.2347, 0.3856], ["O", 0.4413, 0.3489, 0.2791], ["Hf", 0.778, 0.6226, 0.4273], ["Tb", 0.9414, 0.5021, 0.3277], ["Hf", 0.2485, 0.4595, 0.6453], ["O", 0.9608, 0.149, 0.5082], ["Hf", 0.7521, 0.7016, 0.7656], ["O", 0.5682, 0.066, 0.4062], ["Hf", 0.7115, 0.3022, 0.5286], ["O", 0.0281, 0.4087, 0.2742], ["O", 0.5933, 0.6449, 0.82], ["O", 0.8845, 0.3325, 0.5802], ["O", 0.103, 0.8858, 0.4708], ["Tb", 0.5484, 0.6541, 0.516], ["O", 0.296, 0.2644, 0.7719], ["Hf", 0.3109, 0.6372, 0.4194], ["O", 0.3051, 0.4291, 0.8559], ["Hf", 0.5641, 0.4267, 0.635], ["O", 0.9702, 0.6506, 0.4085], ["O", 0.6054, 0.642, 0.4134], ["O", 0.7698, 0.6925, 0.5106], ["O", 0.5638, 0.1343, 0.8193], ["Hf", 0.1195, 0.8239, 0.3707], ["O", 0.179, 0.3606, 0.5551], ["O", 0.3438, 0.8612, 0.2666], ["Tb", 0.5382, 0.7536, 0.6817], ["O", 0.6211, 0.2943, 0.6078], ["O", 0.4157, 0.1116, 0.3387], ["O", 0.1718, 0.5982, 0.5019], ["Hf", 0.9286, 0.0133, 0.7131], ["O", 0.1951, 0.1343, 0.5305], ["Hf", 0.8741, 0.2527, 0.6633], ["O", 0.8828, 0.8132, 0.6903], ["Tb", 0.0278, 0.6666, 0.5063], ["O", 0.073, 0.2875, 0.6649], ["O", 0.6268, 0.6819, 0.2932], ["O", 0.1683, 0.2346, 0.284], ["O", 0.5372, 0.3726, 0.819], ["Hf", 0.5094, 0.5151, 0.3375], ["Hf", 0.5735, 0.2617, 0.3836], ["Hf", 0.4461, 0.4769, 0.7861], ["O", 0.519, 0.4581, 0.5506], ["O", 0.2566, 0.8564, 0.5458], ["Hf", 0.6953, 0.8271, 0.3556], ["O", 0.7364, 0.8828, 0.7437], ["O", 0.897, 0.1634, 0.7525], ["O", 0.6754, 0.8072, 0.5928], ["O", 0.3463, 0.3453, 0.6482], ["Tb", 0.0054, 0.0141, 0.4432], ["O", 0.3457, 0.5579, 0.7259], ["O", 0.8292, 0.3484, 0.8411], ["O", 0.112, 0.5025, 0.3921], ["Tb", 0.1187, 0.8848, 0.809], ["Hf", 0.1281, 0.3619, 0.3286], ["Hf", 0.4142, 0.1672, 0.811], ["O", 0.5334, 0.2316, 0.4755], ["O", 0.7524, 0.2877, 0.3481], ["O", 0.4392, 0.8557, 0.6341], ["Tb", 0.965, 0.6133, 0.6786], ["O", 0.3212, 0.072, 0.6175], ["O", 0.4378, 0.3349, 0.3929], ["Tb", 0.3474, 0.3236, 0.4872], ["O", 0.4058, 0.6127, 0.599], ["O", 0.6887, 0.1573, 0.7049], ["H", 0.9737, 0.9676, 0.3102], ["H", 0.4133, 0.3472, 0.2374], ["H", 0.2461, 0.8017, 0.2635], ["H", 0.9014, 0.0312, 0.2715], ["H", 0.8545, 0.753, 0.8774], ["H", 0.2486, 0.4732, 0.851], ["H", 0.9395, 0.2293, 0.9071], ["H", 0.3113, 0.8543, 0.8856]]}, "definitions": "The barrier for holes is the channel's valence edge less the insulator's, and that for electrons is the insulator's conduction edge less the channel's. By our own rule, the glass's valence edge passes over one filled level for every 20 anions, which in oxides usually puts it 0.2 to 0.7 eV under the highest, and with nitrogen can put it further. Its conduction edge passes over up to as many empty levels that are spread over fewer than ten atoms.", "run_times": ["r²SCAN and HSE06 on the channel in our DFT code, 2 runs (3 to 12 atoms): 24 to 45 s each on 16 vCPUs (AMD EPYC, Intel Xeon).", "melt, quench and vibrations of the glass with PET-MAD, 6 runs (98 atoms): 1,477 to 5,778 s each on 4 vCPUs (AMD EPYC).", "r²SCAN relaxation of the glass in our DFT code, 6 runs (98 atoms): 142 to 826 s each on 16 vCPUs (AMD EPYC, Intel Xeon).", "levels of the glass in our DFT code, once with HSE06 and twice with dielectric-dependent PBE0, 6 runs (98 atoms): 425 to 675 s each on 16 vCPUs (AMD EPYC).", "melt and quench of the film with PET-MAD, 16 runs (124 atoms): 1,790 to 3,581 s each on 4 vCPUs (AMD EPYC).", "relaxation of the sheet on the film with PET-MAD and D3, 16 runs (160 atoms): 363 to 1,003 s each on 4 vCPUs (AMD EPYC).", "r²SCAN+rVV10 relaxation of the stack in our DFT code, 16 runs (160 atoms): 100 to 178 s each on 16 vCPUs (AMD EPYC, Intel Xeon)."]}